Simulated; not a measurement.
{"formula": "RuOCl2", "space_group": "Immm", "property": "band gap", "method": {"name": "HSE06, without phonons or spin–orbit coupling", "program": "dft", "known_error": "In our one test on a magnet of a 4d or 5d metal HSE06's gap was about 2 eV wider than the measured one, and in 44 magnetic insulators of 3d metals it missed by 0.7 eV on average."}, "notes": ["Whether the gap is direct is judged in the zone of the magnetic cell, which is twice as large as the crystal's primitive cell and folds its bands.", "An atomic sphere holds only a third to three quarters of a 4d or 5d ion's spin.", "The remaining notes are on the crystal's structure and ground state.", "r²SCAN+rVV10 can choose the wrong magnetic order, or give one to a crystal that really has none."], "caution": "The crystal's structure or ground state is in some doubt; see the notes after the results.", "structure": {"cell": {"a": 3.533, "b": 3.662, "c": 11.233}, "sites": [["Ru", "2a", 0, 0, 0], ["O", "2d", 0.5, 0, 0.5], ["Cl", "4j", 0.5, 0, 0.1432]], "relaxed_in": "r²SCAN+rVV10", "starting_structure": "a calculated one from the Materials Project"}, "values": {"band_gap_eV": 2.09, "gap_type": "direct", "least_direct_gap_eV": 2.09, "sizes_of_the_largest_moments_within_atomic_spheres_μB": {"Ru": 0.77}}, "ground_state": {"method": "r²SCAN+rVV10", "program": "dft", "energy_above_hull_meV_per_atom": 0, "band_gap_eV": 0.83, "magnetic_order": "antiferromagnetic"}, "notes_on_the_results": {"notes": ["The remaining notes are on the crystal's structure and ground state.", "The ground state leaves out spin–orbit coupling, which is strong on Ru, and can change or remove the moments, and with them the order and any gap."]}, "run_times": {"this_property": ["HSE06 single point with band energies (8 atoms, 60 k-points, bands at 8 k-points, spin-polarised): 29 s on 16 vCPUs (AMD EPYC)."]}}